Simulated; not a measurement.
{"material": "Si₀.₃₁₂₅Ge₀.₆₅₆₂₅Sn₀.₀₃₁₂₅/Ge on Ge(001)", "family": "junctions of silicon, germanium and tin", "design": {"substrate": "Ge", "face": "001", "first": "Si0.3125Ge0.65625Sn0.03125", "second": "Ge"}, "junction": "Si₀.₃₁₂₅Ge₀.₆₅₆₂₅Sn₀.₀₃₁₂₅/Ge on Ge(001)", "substrate": "Ge", "face": "001", "method": "VASP. Each layer is strained to the substrate's lattice and relaxed in r²SCAN+rVV10. Its band edges are HSE06's, plus the shift that spin–orbit coupling gives the valence edge in r²SCAN. A superlattice of the two, relaxed in r²SCAN, lines them up. An alloy's conduction edge is the centre of its lowest unfolded valley. Its valence edge comes from the centre of its cell's three top levels, split again by the standard three-band formula, with its parents' calculated splitting under this strain and the cell's own strength of spin–orbit coupling.", "check_against_measurements": {"summary": "Against 19 measured junctions on (001), the barrier for holes missed by 0.10 eV on average, which passed narrowly. Most were measured by only one laboratory each, 17 have pure silicon as one side, and only three differ in tin, by up to 10%. The four barriers for electrons all join silicon to alloys with at most 35% germanium, so those in germanium-rich or tin alloys are unchecked, as are junctions of germanium with its tin alloys, the (110) face and the gaps.", "properties": {"barrier for holes": {"bar": "met", "least_change_taken_as_resolved": "0.2 eV"}, "barrier for electrons": {"bar": "missed, with only four measured junctions against the six needed, though those were 0.05 eV off on average", "least_change_taken_as_resolved": "0.2 eV"}}}, "limits": "The atoms are at rest and the interfaces abrupt. Each layer is taken as coherent and uniform, whether or not it could be grown so. This method's gaps are mostly too small, by up to about 0.3 eV in cubic III–V compounds, 0.5 in cubic II–VI ones and 0.9 in ZnO, so it can close a narrow gap that is really open. Against the centre of the top levels in cells of 256 atoms, in r²SCAN without spin–orbit coupling, an alloy's valence edge was mostly within 0.04 eV, but up to 0.12 too low in alloys of very unlike anions, whose highest, partly localised level lay up to 0.18 above it. The small cell also mixes the valleys, so the conduction edge can lie 0.3 eV above the cell's lowest level, and is then uncertain by about 0.1.", "definition": "A barrier is the step in energy that a carrier meets in passing from the first layer into the second, as the mean of the superlattice's two interfaces. For electrons it is the second layer's conduction edge less the first's, and for holes the first layer's valence edge less the second's.", "barriers_eV": {"HSE06": {"electrons": 0.101, "holes": -0.131}, "HSE06 with spin–orbit coupling": {"electrons": 0.101, "holes": -0.172}}, "alignment_as_calculated": "of type II, with electrons in the first layer and holes in the second, whose edges lie 0.61 eV apart, though its smaller barrier is near enough to zero for the method's error to change the type", "first_layer": {"material": "Si0.3125Ge0.65625Sn0.03125", "cell": "one special quasirandom structure of 32 atoms", "unstrained_a_by_Vegards_law_A": 5.61, "mean_strain_in_plane_percent": 0.71, "strain_along_growth_axis_percent": -0.71, "mean_tensile_stress_in_plane_GPa": 1.2, "mean_bond_lengths_A": {"Ge–Ge": 2.452, "Ge–Sn": 2.568, "Si–Ge": 2.415, "Si–Si": 2.374, "Si–Sn": 2.542}, "band_gap_eV": {"HSE06": 0.841, "HSE06 with spin–orbit coupling": 0.786}, "HSE06_valleys_above_conduction_edge_eV": {"Δ": [0.16, 0.16, 0.0], "X": [0.26, 0.27, 0.09], "L": [0.18, 0.19, 0.18, 0.2], "Γ": [0.75]}, "splitting_of_top_two_valence_bands_from_its_parents_under_this_strain_eV": 0.069, "small_cells_own_highest_level_above_the_valence_edge_eV": -0.006, "structure_before_relaxing": {"cell_A": [[7.99, 0.0, 0.0], [0.0, 7.99, 0.0], [0.0, 0.0, 11.145]], "symbols": ["Si", "Ge", "Ge", "Ge", "Ge", "Ge", "Ge", "Ge", "Si", "Si", "Ge", "Ge", "Ge", "Ge", "Ge", "Ge", "Si", "Si", "Si", "Si", "Ge", "Ge", "Ge", "Si", "Ge", "Ge", "Ge", "Si", "Ge", "Si", "Ge", "Sn"], "positions_A": [[0.0, 0.0, 0.697], [1.998, 0.0, 2.09], [1.998, 1.998, 3.483], [0.0, 1.998, 4.876], [0.0, 0.0, 6.269], [1.998, 0.0, 7.662], [1.998, 1.998, 9.056], [0.0, 1.998, 10.449], [0.0, 3.995, 0.697], [1.998, 3.995, 2.09], [1.998, 5.993, 3.483], [0.0, 5.993, 4.876], [0.0, 3.995, 6.269], [1.998, 3.995, 7.662], [1.998, 5.993, 9.056], [0.0, 5.993, 10.449], [3.995, 0.0, 0.697], [5.993, 0.0, 2.09], [5.993, 1.998, 3.483], [3.995, 1.998, 4.876], [3.995, 0.0, 6.269], [5.993, 0.0, 7.662], [5.993, 1.998, 9.056], [3.995, 1.998, 10.449], [3.995, 3.995, 0.697], [5.993, 3.995, 2.09], [5.993, 5.993, 3.483], [3.995, 5.993, 4.876], [3.995, 3.995, 6.269], [5.993, 3.995, 7.662], [5.993, 5.993, 9.056], [3.995, 5.993, 10.449]]}, "structure_after_relaxing": {"cell_A": [[7.99, 0.0, 0.0], [0.0, 7.99, 0.0], [0.0, 0.0, 11.141]], "symbols": ["Si", "Ge", "Ge", "Ge", "Ge", "Ge", "Ge", "Ge", "Si", "Si", "Ge", "Ge", "Ge", "Ge", "Ge", "Ge", "Si", "Si", "Si", "Si", "Ge", "Ge", "Ge", "Si", "Ge", "Ge", "Ge", "Si", "Ge", "Si", "Ge", "Sn"], "positions_A": [[-0.032, 0.009, 0.728], [1.995, 0.023, 2.075], [2.005, 2.026, 3.493], [-0.032, 1.997, 4.837], [-0.0, 0.024, 6.237], [1.991, 0.023, 7.63], [2.024, 1.988, 9.095], [-0.003, 2.002, 10.496], [0.021, 3.988, 0.735], [1.97, 3.976, 2.097], [2.026, 5.967, 3.463], [-0.004, 5.99, 4.862], [-0.035, 3.966, 6.261], [1.994, 3.97, 7.637], [1.91, 5.998, 8.995], [-0.01, 5.989, 10.497], [4.03, 0.119, 0.771], [5.997, 0.049, 2.097], [5.984, 1.972, 3.485], [4.024, 2.001, 4.837], [3.997, 0.002, 6.208], [6.0, 0.017, 7.638], [5.968, 2.025, 9.073], [4.001, 1.977, 10.478], [3.97, 3.879, 0.774], [6.02, 3.953, 2.117], [5.964, 6.025, 3.459], [4.0, 5.988, 4.854], [4.031, 3.991, 6.232], [5.997, 3.975, 7.643], [6.08, 5.961, 8.971], [4.004, 6.013, 10.476]]}}, "second_layer": {"material": "Ge", "cell": "four atoms", "unstrained_a_by_Vegards_law_A": 5.65, "mean_strain_in_plane_percent": 0.0, "strain_along_growth_axis_percent": 0.0, "mean_tensile_stress_in_plane_GPa": -0.0, "mean_bond_lengths_A": {"Ge–Ge": 2.447}, "band_gap_eV": {"HSE06": 0.812, "HSE06 with spin–orbit coupling": 0.716}, "HSE06_valleys_above_conduction_edge_eV": {"L": [-0.0, -0.0, 0.0, 0.0], "Γ": [0.09], "Δ": [0.24, 0.24, 0.24], "X": [0.44, 0.44, 0.44]}, "r2SCAN_splitting_of_top_two_valence_bands_eV": 0.0, "structure_before_relaxing": {"cell_A": [[3.995, 0.0, 0.0], [0.0, 3.995, 0.0], [0.0, 0.0, 5.65]], "symbols": ["Ge", "Ge", "Ge", "Ge"], "positions_A": [[0.0, 0.0, 0.706], [1.998, 0.0, 2.119], [1.998, 1.998, 3.531], [0.0, 1.998, 4.944]]}, "structure_after_relaxing": {"cell_A": [[3.995, 0.0, 0.0], [0.0, 3.995, 0.0], [0.0, 0.0, 5.65]], "symbols": ["Ge", "Ge", "Ge", "Ge"], "positions_A": [[0.0, 0.0, 0.706], [1.998, 0.0, 2.119], [1.998, 1.998, 3.531], [0.0, 1.998, 4.944]]}}, "superlattice_before_relaxing": {"cell_A": [[7.99, 0.0, 0.0], [0.0, 7.99, 0.0], [0.0, 0.0, 33.661]], "symbols": ["Si", "Ge", "Ge", "Ge", "Ge", "Ge", "Ge", "Ge", "Si", "Si", "Ge", "Ge", "Ge", "Ge", "Ge", "Ge", "Si", "Si", "Si", "Si", "Ge", "Ge", "Ge", "Si", "Ge", "Ge", "Ge", "Si", "Ge", "Si", "Ge", "Sn", "Si", "Ge", "Ge", "Ge", "Si", "Si", "Ge", "Ge", "Si", "Si", "Si", "Si", "Ge", "Ge", "Ge", "Si", "Ge", "Ge", "Ge", "Ge", "Ge", "Ge", "Ge", "Ge", "Ge", "Ge", "Ge", "Ge", "Ge", "Ge", "Ge", "Ge", "Ge", "Ge", "Ge", "Ge", "Ge", "Ge", "Ge", "Ge", "Ge", "Ge", "Ge", "Ge", "Ge", "Ge", "Ge", "Ge", "Ge", "Ge", "Ge", "Ge", "Ge", "Ge", "Ge", "Ge", "Ge", "Ge", "Ge", "Ge", "Ge", "Ge", "Ge", "Ge"], "positions_A": [[7.958, 0.009, 0.728], [1.995, 0.023, 2.075], [2.005, 2.026, 3.493], [7.958, 1.997, 4.837], [7.99, 0.024, 6.237], [1.991, 0.023, 7.63], [2.024, 1.988, 9.095], [7.987, 2.002, 10.496], [0.021, 3.988, 0.735], [1.97, 3.976, 2.097], [2.026, 5.967, 3.463], [7.986, 5.99, 4.862], [7.955, 3.966, 6.261], [1.994, 3.97, 7.637], [1.91, 5.998, 8.995], [7.981, 5.989, 10.497], [4.03, 0.119, 0.771], [5.997, 0.049, 2.097], [5.984, 1.972, 3.485], [4.024, 2.001, 4.837], [3.997, 0.002, 6.208], [6.0, 0.017, 7.638], [5.968, 2.025, 9.073], [4.001, 1.977, 10.478], [3.97, 3.879, 0.774], [6.02, 3.953, 2.117], [5.964, 6.025, 3.459], [4.0, 5.988, 4.854], [4.031, 3.991, 6.232], [5.997, 3.975, 7.643], [6.08, 5.961, 8.971], [4.004, 6.013, 10.476], [7.958, 0.009, 11.869], [1.995, 0.023, 13.215], [2.005, 2.026, 14.634], [7.958, 1.997, 15.978], [0.021, 3.988, 11.876], [1.97, 3.976, 13.237], [2.026, 5.967, 14.604], [7.986, 5.99, 16.003], [4.03, 0.119, 11.912], [5.997, 0.049, 13.238], [5.984, 1.972, 14.626], [4.024, 2.001, 15.977], [3.97, 3.879, 11.915], [6.02, 3.953, 13.258], [5.964, 6.025, 14.599], [4.0, 5.988, 15.995], [7.99, 7.99, 17.417], [1.998, 7.99, 18.83], [1.998, 1.998, 20.242], [7.99, 1.998, 21.655], [7.99, 7.99, 23.067], [1.998, 7.99, 24.48], [1.998, 1.998, 25.892], [7.99, 1.998, 27.305], [7.99, 7.99, 28.717], [1.998, 7.99, 30.13], [1.998, 1.998, 31.542], [7.99, 1.998, 32.955], [7.99, 3.995, 17.417], [1.998, 3.995, 18.83], [1.998, 5.993, 20.242], [7.99, 5.993, 21.655], [7.99, 3.995, 23.067], [1.998, 3.995, 24.48], [1.998, 5.993, 25.892], [7.99, 5.993, 27.305], [7.99, 3.995, 28.717], [1.998, 3.995, 30.13], [1.998, 5.993, 31.542], [7.99, 5.993, 32.955], [3.995, 7.99, 17.417], [5.993, 7.99, 18.83], [5.993, 1.998, 20.242], [3.995, 1.998, 21.655], [3.995, 7.99, 23.067], [5.993, 7.99, 24.48], [5.993, 1.998, 25.892], [3.995, 1.998, 27.305], [3.995, 7.99, 28.717], [5.993, 7.99, 30.13], [5.993, 1.998, 31.542], [3.995, 1.998, 32.955], [3.995, 3.995, 17.417], [5.993, 3.995, 18.83], [5.993, 5.993, 20.242], [3.995, 5.993, 21.655], [3.995, 3.995, 23.067], [5.993, 3.995, 24.48], [5.993, 5.993, 25.892], [3.995, 5.993, 27.305], [3.995, 3.995, 28.717], [5.993, 3.995, 30.13], [5.993, 5.993, 31.542], [3.995, 5.993, 32.955]]}, "superlattice_after_relaxing": {"cell_A": [[7.99, 0.0, 0.0], [0.0, 7.99, 0.0], [0.0, 0.0, 33.661]], "symbols": ["Si", "Ge", "Ge", "Ge", "Ge", "Ge", "Ge", "Ge", "Si", "Si", "Ge", "Ge", "Ge", "Ge", "Ge", "Ge", "Si", "Si", "Si", "Si", "Ge", "Ge", "Ge", "Si", "Ge", "Ge", "Ge", "Si", "Ge", "Si", "Ge", "Sn", "Si", "Ge", "Ge", "Ge", "Si", "Si", "Ge", "Ge", "Si", "Si", "Si", "Si", "Ge", "Ge", "Ge", "Si", "Ge", "Ge", "Ge", "Ge", "Ge", "Ge", "Ge", "Ge", "Ge", "Ge", "Ge", "Ge", "Ge", "Ge", "Ge", "Ge", "Ge", "Ge", "Ge", "Ge", "Ge", "Ge", "Ge", "Ge", "Ge", "Ge", "Ge", "Ge", "Ge", "Ge", "Ge", "Ge", "Ge", "Ge", "Ge", "Ge", "Ge", "Ge", "Ge", "Ge", "Ge", "Ge", "Ge", "Ge", "Ge", "Ge", "Ge", "Ge"], "positions_A": [[7.962, 0.003, 0.739], [2.011, -0.006, 2.055], [2.034, 2.025, 3.442], [7.958, 1.996, 4.774], [7.989, 0.036, 6.213], [1.987, 0.028, 7.618], [2.024, 1.988, 9.093], [7.985, 2.003, 10.492], [0.022, 3.992, 0.735], [1.985, 3.998, 2.066], [2.022, 5.961, 3.468], [7.984, 5.988, 4.862], [7.954, 3.952, 6.238], [1.991, 3.964, 7.625], [1.907, 5.998, 8.983], [7.978, 5.988, 10.491], [4.023, -0.001, 0.709], [5.979, 0.021, 2.068], [5.956, 1.968, 3.434], [4.025, 2.0, 4.821], [3.996, 0.002, 6.196], [6.003, 0.022, 7.625], [5.966, 2.026, 9.068], [4.001, 1.979, 10.477], [3.971, 3.996, 0.702], [6.005, 3.971, 2.086], [5.967, 6.021, 3.458], [4.001, 5.984, 4.849], [4.032, 3.987, 6.222], [5.999, 3.968, 7.629], [6.081, 5.959, 8.957], [4.005, 6.013, 10.473], [7.954, 0.009, 11.862], [1.99, 0.029, 13.206], [1.99, 2.02, 14.646], [7.959, 1.99, 16.036], [0.02, 3.988, 11.876], [1.964, 3.972, 13.243], [2.026, 5.975, 14.593], [7.99, 6.003, 15.995], [4.033, 0.125, 11.911], [6.0, 0.055, 13.241], [5.994, 1.969, 14.647], [4.019, 1.998, 15.973], [3.969, 3.876, 11.922], [6.025, 3.949, 13.267], [5.964, 6.029, 14.599], [3.994, 5.996, 15.987], [7.993, 7.982, 17.434], [2.017, 7.993, 18.814], [2.008, 2.004, 20.225], [7.991, 1.999, 21.636], [7.993, 7.992, 23.06], [1.995, 7.992, 24.489], [1.998, 1.999, 25.908], [7.992, 2.001, 27.325], [7.988, 7.989, 28.732], [1.987, 7.988, 30.153], [1.988, 1.984, 31.581], [7.992, 1.995, 33.027], [7.979, 4.006, 17.417], [2.014, 3.996, 18.794], [2.012, 5.99, 20.224], [7.994, 5.994, 21.636], [7.991, 3.996, 23.06], [1.996, 3.994, 24.487], [1.998, 5.992, 25.906], [7.991, 5.989, 27.322], [7.995, 3.996, 28.748], [1.995, 3.998, 30.18], [1.987, 6.007, 31.591], [7.985, 5.995, 33.034], [3.993, 7.994, 17.351], [5.974, 7.984, 18.811], [5.983, 1.997, 20.225], [3.995, 2.0, 21.655], [3.994, 7.993, 23.074], [5.996, 7.991, 24.487], [5.994, 2.0, 25.907], [3.995, 1.999, 27.33], [3.998, 7.99, 28.751], [6.005, 7.991, 30.163], [6.004, 1.998, 31.583], [3.995, 1.967, 32.982], [4.008, 3.994, 17.348], [5.977, 4.004, 18.818], [5.978, 5.996, 20.239], [3.992, 5.993, 21.663], [3.995, 3.994, 23.075], [5.995, 3.995, 24.485], [5.994, 5.991, 25.905], [3.996, 5.992, 27.328], [3.992, 3.996, 28.753], [5.997, 3.994, 30.164], [6.005, 5.992, 31.579], [4.003, 6.023, 32.983]]}, "run_times": ["r²SCAN+rVV10 relaxation of a strained layer in VASP, 2 runs (4 to 32 atoms): 76 to 1,614 s each on 16 vCPUs (Intel Xeon).", "r²SCAN and HSE06 levels of a strained layer in VASP, 2 runs (4 to 32 atoms): 237 to 2,571 s each on 16 vCPUs (Intel Xeon).", "r²SCAN levels of a strained layer, without and with spin–orbit coupling, in VASP, 2 runs (4 to 32 atoms): 44 to 677 s each on 16 vCPUs (AMD EPYC, Intel Xeon).", "r²SCAN relaxation of the superlattice in VASP (96 atoms): 1,841 s on 60 vCPUs (AMD EPYC)."]}